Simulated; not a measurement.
{"formula": "TbPO4", "space_group": "I4_1/amd", "property": "the elastic constants, and the bulk, shear and Young's moduli", "method": {"name": "small strains, starting from the crystal as relaxed in rVV10", "program": "VASP 6.6.1", "run_in": "rVV10", "as_run": ["VASP strained the relaxed crystal, in rVV10."], "in_general": "The cell is strained slightly along each independent direction, its atoms are relaxed, and the elastic constants are read from the stresses, in the ground state's own method and magnetic order. The moduli are Hill's means for a dense polycrystal at 0 K. They say how a perfect crystal gives at first, and nothing of when it yields or breaks. Our DFT code, VASP or ABINIT gives the forces and stresses, and our own scripts fit the constants to them. Outside our DFT code they also relax the atoms, and they correct VASP's stress for its cutoff.", "caveats": ["Our PAW files hold the 4f electrons of Tb in the core, as those of a trivalent ion, so its 4f moments and levels are left out unless a method treats that shell by name."]}, "notes": ["VASP strained the relaxed crystal, in rVV10."], "caution": "Some of these results are doubtful; see the notes after them.", "values": {"bulk_modulus_in_GPa": 146, "shear_modulus_in_GPa": 61, "Young's_modulus_in_GPa": 160}, "structure": {"origin_choice": 2, "cell": {"a": 6.974, "c": 6.131}, "sites": [["Tb", "4a", 0, 0.75, 0.125], ["P", "4b", 0, 0.25, 0.375], ["O", "16h", 0, 0.0751, 0.2163]], "relaxed_in": "rVV10", "starting_structure": "a measured one from the Crystallography Open Database"}, "notes_on_the_results": {"notes": ["Elastic constants in GPa (atoms relaxed under strains of about 1%, x along a and y in the plane of a and b): C₁₁ = 276, C₁₂ = 28.9, C₁₃ = 95.8, C₃₃ = 349, C₄₄ = 69.5, C₆₆ = 15.8.", "A polycrystal, by Hill's mean: bulk modulus 146 GPa, shear modulus 60.8 GPa, Young's modulus 160 GPa, Poisson's ratio 0.32. The crystal is so anisotropic that the mean is only a rough guide, since Reuss's and Voigt's bounds put the shear modulus between 45.3 and 76.4 GPa."]}, "run_times": {"this_calculation": ["The learned potential PET-OMat, finite-difference Hessian to precondition DFT's relaxation, 4 runs (12 atoms): 9 to 11 s each on 4 vCPUs (Intel Xeon), summing to 40 s.", "VASP, rVV10 relaxation in a fixed cell for the elastic constants, 4 runs (12 atoms, 5×5×5 k-mesh): from 1.9 min (2 steps) to 2.4 min (3 steps) on 16 vCPUs, summing to 8.3 min.", "Together these used 2.3 vCPU-hours."]}}